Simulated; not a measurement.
{"formula": "BaTeF6", "space_group": "Fdd2", "property": "core-level shift in X-ray photoemission", "of": {"line": "Te 3d", "reference": "NiTe₂, in space group 164"}, "method": {"name": "r²SCAN without spin–orbit coupling, with a core electron taken out of one atom in a supercell of 32 atoms, and the valence electrons relaxed (ΔSCF). Our own script subtracts the reference crystal's result", "program": "VASP 6.6.1, with our DFT code and pydefect 0.10.1 for a charged supercell's images", "known_error": "Our only tests on halides were five lines of Cl, Br and I, whose shifts lay from 0.3 eV below rough measured ones to 1.7 above them, and in oxides with a gap most shifts were about 1 eV too high."}, "notes": ["The hole leaves the supercell charged. The screening part includes a correction of +1.06 eV for its periodic images, with the electrons' permittivity of 2.4 to 2.5 that our DFT code gives in r²SCAN.", "Counted from the valence band's top, as the known error's measurements of such crystals are too, a shift tells as much of that top as of the atom's charge. Counted from the Fermi level, as most spectra are, the line would lie higher by up to that top's real distance from the conduction band. The top is r²SCAN's, whose error differs between kinds of state, so a small shift between two crystals with unlike tops may be the functional's.", "A positive shift is a higher binding energy than the reference's. The initial-state part is from the level's depth in the ground state, and the screening part is positive where the hole is screened less well than in the reference. Satellites, vibrations and surfaces are left out.", "The level's depth is from the crystal's own cell, and the screening part from two runs of the supercell with the same settings, with the hole and without. There the hole's atom is a species of its own, and the others may have softer PAW files.", "The reference was calculated at its measured structure.", "The remaining notes are on the crystal's structure and ground state.", "The gap of a halide in r²SCAN is typically 25 to 35% too narrow, by our tests.", "With spin–orbit coupling a gap in r²SCAN is usually too narrow, so it needn't be nearer the real one than the gap without."], "caution": "The crystal's structure or ground state is in some doubt; see the notes after the results.", "values": {"binding_energy_from_the_valence_band_top_eV": 575.93, "binding_energy_shift_eV": 3.31, "initial_state_part_eV": 0.12, "screening_part_eV": 3.19, "counted_from": "the valence band's top", "reference_counted_from": "the Fermi level"}, "structure": {"cell": {"a": 15.105, "b": 15.254, "c": 8.956}, "sites": [["Ba", "16b", 0.0766, 0.116, 0], ["Te", "16b", 0.1061, 0.1433, 0.5613], ["F", "16b", 0.0053, 0.1584, 0.7067], ["F", "16b", 0.0186, 0.3932, 0.7512], ["F", "16b", 0.0848, 0.2657, 0.4949], ["F", "16b", 0.0831, 0.4482, 0.4594], ["F", "16b", 0.0901, 0.4572, 0.9697], ["F", "16b", 0.1096, 0.2992, 0.9553]], "relaxed_in": "r²SCAN", "starting_structure": "a measured one from the Crystallography Open Database"}, "ground_state": {"method": "r²SCAN", "program": "our DFT code", "energy_above_hull_meV_per_atom": 0, "magnetic_order": "none"}, "notes_on_the_results": {"notes": ["The remaining notes are on the crystal's structure and ground state.", "The ground state's band edges weren't searched for again with spin–orbit coupling, so its gap with that may be too wide."]}, "run_times": {"this_property": ["Our DFT code, r²SCAN DFPT permittivity and Born charges with their ground state (32 atoms, 3×3×3 k-mesh, further k-points of its own for the field's response): 33 s on 16 vCPUs (AMD EPYC).", "pydefect, image-charge correction: 2 s on 4 vCPUs (Intel Xeon).", "Its runs, timed or not, include those on its reference."]}}